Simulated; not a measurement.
{"formula": "Ba6Sn2Ge", "space_group": "P-62m", "property": "band gap", "method": {"name": "HSE06, without phonons or spin–orbit coupling, but for the values that name the coupling", "program": "dft", "known_error": "In our tests HSE06 closed several narrow gaps, of up to 0.3 eV, and an optical one of 0.75 eV. A zero can also be false where the real crystal has a lower symmetry."}, "caution": "The crystal's structure or ground state is in some doubt; see the notes after the results.", "values": {"band_gap_eV": 0.0, "band_gap_with_spin_orbit_eV": 0.0}, "structure": {"cell": {"a": 9.129, "c": 5.279}, "sites": [["Ba", "3f", 0.251, 0, 0], ["Ba", "3g", 0.5904, 0, 0.5], ["Sn", "2c", "1/3", "2/3", 0], ["Ge", "1b", 0, 0, 0.5]], "relaxed_in": "r²SCAN", "starting_structure": "a calculated one from the Alexandria database"}, "ground_state": {"method": "r²SCAN", "program": "dft", "energy_above_hull_meV_per_atom": 35, "band_gap_eV": 0.0, "band_gap_with_spin_orbit_eV": 0.0, "magnetic_order": "none"}, "notes_on_the_results": {"notes": ["The bands touch, cross or nearly do, so any gap is under 0.05 eV.", "The band edges aren't followed once the gap has closed, so how far the bands overlap or have crossed is unknown.", "When HSE06 is made self-consistent with spin–orbit coupling, any gap is still under 0.05 eV.", "The remaining notes are on the crystal's structure and ground state.", "The ground state's bands, in r²SCAN, touch or overlap only slightly, and that functional can close a real gap."]}, "run_times": {"this_property": ["HSE06 single point with band energies (9 atoms, 45 k-points, bands at 5 k-points): 31 s on 16 vCPUs (AMD EPYC).", "HSE06+SOC single point with band energies (9 atoms, 45 k-points, bands at 2 k-points): 2.5 min on 32 vCPUs (AMD EPYC).", "Together these used 87 vCPU-minutes."]}}